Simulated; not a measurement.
{"formula": "KLi4NbO5", "space_group": "P-1", "property": "refractive index and optical absorption", "method": {"name": "r²SCAN by independent particles, moved to HSE06's gap, without excitons, local fields, phonons or spin–orbit coupling", "program": "dft", "known_error": "In our tests on 54 crystals with direct gaps over 1.2 eV, it missed the refractive index measured below the gap by 3% on average, while Abbe numbers were about a quarter too high, and absorption near the edge was often only half the measured."}, "notes": ["The onsets share the error of HSE06's gap. In our tests on 35 oxides of early transition metals to which it gave over 4 eV, HSE06's gap was always wider than the measured one, mostly an edge of absorption, by 1.0 eV on average.", "Coordinates of k are in the reciprocal axes of the conventional cell.", "The remaining notes are on the crystal's structure and ground state.", "In a wide-gap oxide of Ti, V, Nb, Ta, Mo or W, the gap in r²SCAN is typically 0 to 15% below the measured edge of absorption, by our tests."], "values": {"refractive_index_at_long_wavelengths": 1.83, "electronic_permittivity": 3.35, "refractive_index_at_589_nm": 1.86, "refractive_index_at_589_nm_by_polarisation": {"at 33° from c": 1.84, "at 57° from b": 1.87, "at 15° from a": 1.89}, "birefringence_at_long_wavelengths": 0.043, "birefringence_at_589_nm": 0.05, "abbe_number": 37, "onset_of_direct_absorption_at_1_per_μm_eV": 5.65, "onset_above_band_gap_eV": 0.06, "onset_of_direct_absorption_at_10_per_μm_eV": 5.91, "direct_absorption_at_589_nm_per_μm": 0, "efficiency_of_an_ideal_solar_cell_0.5_μm_thick_by_direct_absorption_percent": 0.0}, "structure": {"cell": {"a": 5.774, "b": 5.886, "c": 8.212, "alpha": 88.22, "beta": 79.08, "gamma": 60.74}, "sites": [["K", "2i", 0.1139, 0.237, 0.0829], ["Li", "2i", 0.0952, 0.6107, 0.4159], ["Li", "2i", 0.1603, -0.0018, 0.3788], ["Li", "2i", 0.3859, 0.6637, 0.1142], ["Li", "2i", 0.4079, 0.3956, 0.602], ["Nb", "2i", 0.3558, 0.9396, 0.6988], ["O", "2i", 0.0221, 0.8158, 0.2257], ["O", "2i", 0.2408, 0.7562, 0.553], ["O", "2i", 0.2799, 0.2351, 0.4659], ["O", "2i", 0.424, 0.7125, 0.869], ["O", "2i", 0.474, 0.1649, 0.7785]], "relaxed_in": "r²SCAN", "starting_structure": "a calculated one from the Materials Project"}, "ground_state": {"method": "r²SCAN", "program": "dft", "energy_above_hull_meV_per_atom": 0, "magnetic_order": "none"}, "notes_on_the_results": {"notes": ["Every transition is moved up by 1.11 eV, which makes the least direct gap 5.62 eV, as in HSE06. The band gap in HSE06 is 5.60 eV, and without phonons nothing is absorbed between the two.", "The transition across r²SCAN's least direct gap, at a point near k = (0.01, −0.05, 0.44), is weak: its Kane energy 2|p|²/m is 0.04 eV, as a mean over polarisations. The first transition at that point whose mean Kane energy is 1 eV or more lies 1.07 eV higher.", "Some polarisation reaches 1 per μm at 5.63 eV, and at 5.81 eV all of them do, a spread of 0.18 eV. The first polarisation lies at 3° from a and the last at 41° from b, 84° apart.", "Up to 13 eV, the mean ε₂, smoothed, has peaks of 5.4 at 6.9 eV and 4.0 at 10.1 eV."]}, "run_times": {"this_property": ["HSE06 single point with band energies (22 atoms, 24 k-points, bands at 8 k-points): 27 s on 16 vCPUs (AMD EPYC).", "r²SCAN single point with independent-particle optics, 2 runs (22 atoms, 75 k-points): 10 s (1 k-point for the optics, 48 empty bands) and 2.7 min (67 empty bands) on 16 vCPUs (AMD EPYC).", "Together these used 53 vCPU-minutes."]}}